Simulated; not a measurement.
{"formula": "Ti2Rh5Si", "space_group": "Pbam", "property": "plasma frequency and Fermi velocity", "method": {"name": "r²SCAN", "program": "The DFT code and BoltzTraP2 26.3.1", "known_error": "In our tests on 28 metals, its plasma frequencies missed the measured ones by 13% in the median and were mostly too high, most of all in the magnets Fe and FeSn, at 1.7 and 2.6 times the measured."}, "notes": ["BoltzTraP2 interpolated the bands from 1080 irreducible k-points. The sums over the Fermi surface are at 300 K, without spin–orbit coupling. The plasma frequency is Drude's, unscreened. All electrons are taken to have one mean free path λ, which isn't calculated. Correlations that make electrons heavier are left out."], "structure": {"cell": {"a": 5.35, "b": 10.444, "c": 3.918}, "sites": [["Ti", "4g", 0.1747, 0.1405, 0], ["Rh", "2b", 0, 0, 0.5], ["Rh", "4g", 0.1836, 0.3952, 0], ["Rh", "4h", 0.0773, 0.7399, 0.5], ["Si", "2d", 0, 0.5, 0.5]], "relaxed_in": "r²SCAN", "starting_structure": "a calculated one from the Alexandria database"}, "values": {"plasma_frequency_eV": 2.6, "rms_fermi_velocity_1e5_m_per_s": 2.91, "resistivity_times_mean_free_path_1e-16_ohm_m2": 22.2, "lowest_plasma_frequency_eV": 1.96, "highest_plasma_frequency_eV": 3.22, "resistivity_times_mean_free_path_along_best_axis_1e-16_ohm_m2": 14.3, "resistivity_times_mean_free_path_along_worst_axis_1e-16_ohm_m2": 41.2}, "ground_state": {"method": "r²SCAN", "program": "dft", "energy_above_hull_meV_per_atom": 0, "magnetic_order": "none"}, "notes_on_the_results": {"notes": ["The plasma frequency is 3.22 eV along a, 2.47 along c and 1.96 along b, with a root mean square of 2.60. On their own k-mesh, these sums have 0.42 states per eV and atom at the Fermi level.", "The resistivity times λ is 14.3 × 10⁻¹⁶ Ω m² along a, 24.4 along c and 41.2 along b, with a harmonic mean of 22.2."]}, "run_times": {"this_property": ["r²SCAN single point with band energies, 8 runs (16 atoms, 210 k-points): from 16 s (bands at 80 k-points) to 37 s (bands at 320 k-points) on 16 vCPUs (AMD EPYC), summing to 3.6 min.", "BoltzTraP2, band interpolation and Boltzmann transport, 4 runs (16 atoms, 8 bands): from 3 s (80 irreducible k-points) to 10 s (1,080 irreducible k-points) on 4 vCPUs (AMD EPYC), summing to 21 s.", "Together these used 58 vCPU-minutes."]}}